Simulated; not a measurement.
{"formula": "UBi", "space_group": "R-3m", "property": "phonon-limited electrical resistivity", "method": {"name": "Harmonic phonons and their coupling to each spin's electrons by linear response in PBEsol, without spin–orbit coupling, and then the Boltzmann equation with the spins held in the ground state's order, whose result our own script scales to the converged plasma energies", "program": "dft", "known_error": "It leaves out magnons and disorder of the spins, and in our tests it gave 0.24 to 0.79 times the measured resistivities of seven magnets that are ordered at 300 K, and Fe's current a polarisation of 21%, against 77% measured in a film (arXiv:2412.20531), but no crystal in those tests has f electrons among its bands."}, "notes": ["The mesh of phonons stands for a supercell 13 Å wide.", "The resistivity that is given without an axis is the inverse of the conductivity's mean over directions, any mean free path is a mean too, and each plasma energy a root mean square.", "Magnons and disorder of the spins are left out. They add to the resistivity and mix the two spins' currents, the more so the nearer the ordering temperature is, which isn't calculated here. PBEsol treats the f electrons of U as ordinary band electrons, which is wrong where they are nearly localised. Spin–orbit coupling, which mixes the spins, is left out too, and may matter with U and Bi.", "A magnet's phonons are interpolated plainly, with no correction from the mesh for the Fermi surface, which can put λ a fifth or more off.", "These numbers are for spins that are held in order, which can itself make directions differ. If the real crystal orders only below 300 K, or not at all, then at 300 K its current isn't polarised, and any disordered moments may scatter more than the phonons do.", "It's in PBEsol since we don't run r²SCAN's linear response on magnets.", "The remaining notes are on the crystal's structure and ground state.", "A partly filled 5f shell has several states in r²SCAN, and a calculation can end in one that is up to 0.1 eV per atom above the lowest, with another gap and another ranking of the magnetic orders. In our tests, r²SCAN's volumes for metals with moments on uranium ran from 4% too small to 7% too large. An order of the 5f electrons can distort a crystal far more here than it really does: in our tests it strained a cubic one by 3.5%.", "DFT can miss strong correlation in the 5f bands of uranium, so the real states at the Fermi level may be quite different.", "r²SCAN+rVV10 can give a metal moments that are too large, or that the real one lacks, and can choose the wrong order."], "caution": "Some of these results are doubtful; see the notes after them.", "values": {"resistivity_300K_microohm_cm": 34, "resistivity_by_axis_300K_microohm_cm": {"a": 34, "c": 36}, "current_weighted_mean_free_path_300K_nm": 9.4, "currents_spin_polarisation_towards_the_majority_percent": -23, "largest_size_of_that_polarisation_along_any_direction_percent": 34, "carriers_by_spin": {"majority": {"plasma_energy_eV": 0.9, "states_at_fermi_level_per_eV_per_atom": 1.35, "electron_phonon_coupling_lambda": 0.057, "transport_electron_phonon_coupling": 0.068}, "minority": {"plasma_energy_eV": 2.0, "states_at_fermi_level_per_eV_per_atom": 0.17, "electron_phonon_coupling_lambda": 0.18, "transport_electron_phonon_coupling": 0.21}}}, "structure": {"cell": {"a": 4.443, "c": 11.601}, "sites": [["U", "3a", 0, 0, 0], ["Bi", "3b", 0, 0, 0.5]], "relaxed_in": "r²SCAN+rVV10", "starting_structure": "a measured one from the Crystallography Open Database"}, "measured": ["The measured Néel temperature is 285 K (quoted by Collins et al., Journal of Applied Physics, 1999)."], "ground_state": {"method": "r²SCAN+rVV10", "program": "dft", "energy_above_hull_meV_per_atom": 0, "magnetic_order": "ferromagnetic", "kind_of_order_is_decided_in_this_method": false}, "notes_on_the_results": {"notes": ["The values aren't for the structure given, but for the one to which it relaxes again in PBEsol without dispersion forces, where its volume is 8.3% smaller and its cell's proportions change by 4%. The moments within its atoms' spheres are 12% below the ground state's, and its net moment is 2.77 μB per formula unit, against the ground state's 2.94.", "The current is shared between the spins by Ziman's formula, as if only phonons scattered, and no collision flipped a spin. Its polarisation is then −23% in the mean over directions, and runs from −34% to −18% with the direction.", "Any mean free path isn't scaled to the converged plasma energies, and its convergence wasn't checked. With an eighth of the points on the mesh for the Fermi surface, the resistivity differs by up to 3%. For any spin that carries much of the current, the full mesh's density of states is within 3% of the converged one. The phonons' own mesh wasn't refined. At q = (0, 0, 0.75) and q = (0, 0.5, 0.25) in the reciprocal axes of the cell that is given, where a distortion would double the magnetic cell, the phonons are merely interpolated, so an instability there could be missed.", "In PBEsol the crystal relaxed again to a volume 8% smaller than the ground state's. So a difference from a value for the structure given may be partly the structure's.", "The remaining notes are on the crystal's structure and ground state.", "The crystal's relaxation began in space group Fm-3m with 2 atoms in the primitive cell, and didn't keep that symmetry.", "The ground state's moments on uranium are the spins alone, without the orbital moments that spin–orbit coupling brings. The real moments on uranium, and their order, may be quite different, and in many such metals they vanish.", "The magnetic order is undecided, since an order that lay near or below parallel spins in rougher runs has no final run on this structure.", "Spin–orbit coupling takes the ground state's density of states at the Fermi level from 0.19 to 0.24 per eV per atom."]}, "run_times": {"this_property": ["PBEsol single point (4 atoms, 75 k-points, spin-polarised): 6 s on 4 vCPUs (Intel Xeon).", "PBEsol relaxation (4 atoms, 338 k-points, spin-polarised, 7 steps): 86 s on 4 vCPUs (Intel Xeon).", "PBEsol relaxation (4 atoms, 2,048 k-points, spin-polarised, 5 steps): 97 s on 16 vCPUs (Intel Xeon).", "PBEsol DFPT electron–phonon coupling with its ground state and Boltzmann resistivity (4 atoms, 432 k-points, 16-point q-mesh, 8,192-point fine k- and q-mesh, spin-polarised): 13 min on 60 vCPUs (Intel Xeon).", "Together these used 13 vCPU-hours."]}}